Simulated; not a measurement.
{"formula": "Ca3WO6", "space_group": "P2_1/c", "property": "point defect", "of": {"defect": "Nb on W's site"}, "method": {"name": "HSE06 supercell at one k-point, with the atoms relaxed from where r²SCAN left them after a search in PBEsol, and corrected for its size, with r²SCAN's changes of energy in a larger supercell of 200 atoms", "program": "VASP 6.6.1, with our DFT code for the band gap and the permittivities, and pydefect 0.10.1 for the correction", "known_error": "Only two deep acceptors' levels were checked, which were 0.06 and 0.13 eV deeper than measured; those tests had no larger supercell and no relaxation in the hybrid."}, "notes": ["Charges from +1 to −1 were calculated, in a supercell of 80 atoms whose images lie 11.1 Å apart. There, at one mean-value k-point, away from Γ, VASP relaxed 18 defect structures with PBEsol, and then, with r²SCAN, the best at each charge that the defect held. A relaxation stops, often at its first step in the second functional, once it is predicted to gain under 4 meV more in the first or 8 meV in the second, and that gain is counted. One that runs out of steps may have up to 50 meV left. The size correction (after Kumagai and Oba) uses a static permittivity of 19 to 33 by axis.", "Where Nb has a partly filled d or f shell, its levels are less sure, since its starting structures and spins come from semilocal functionals, and a hybrid too can misplace such a shell.", "This Nb has no valence electron left to give once the defect's charge is −1, so at +1 the further holes are on the host's atoms. Only the nearest neighbours are listed, so longer bonds may be left out.", "In such a compound of W, HSE06's gap may be too wide as well as too narrow, and the levels' depths err with it.", "The remaining notes are on the crystal's structure and ground state.", "A real form can lie above another if it is made at high pressure or temperature. DFT can also misrank two forms, as r²SCAN puts rutile above anatase, and hcp Co above bcc.", "In a wide-gap oxide of Ti, V, Nb, Ta, Mo or W, the gap in r²SCAN is typically 0 to 15% below the measured edge of absorption, by our tests."], "caution": "The crystal's structure or ground state is in some doubt; see the notes after the results.", "structure": {"cell": {"a": 5.527, "b": 5.814, "c": 9.693, "beta": 124.47}, "sites": [["Ca", "2a", 0, 0, 0], ["Ca", "4e", 0.2265, 0.0586, 0.7431], ["W", "2d", 0.5, 0, 0.5], ["O", "4e", 0.1658, 0.1755, 0.4496], ["O", "4e", 0.2609, 0.7251, 0.4279], ["O", "4e", 0.3912, 0.0545, 0.2753]], "relaxed_in": "r²SCAN", "starting_structure": "a measured one from the Crystallography Open Database"}, "values": {"host_band_gap_eV": 4.74, "stable_charges": [1, -1], "transition_levels": [{"charges": "+1/-1", "above_valence_band_eV": 1.25, "below_conduction_band_eV": 3.49}]}, "ground_state": {"method": "r²SCAN", "program": "our DFT code", "energy_above_hull_meV_per_atom": 8, "magnetic_order": "none"}, "notes_on_the_results": {"notes": ["VASP then relaxed the perfect cell and three of the defect's structures in HSE06, on the same lattice. The perfect cell's atoms moved by up to 0.01 Å, which gained 0.07 eV, and the defect's structures were given the same moves beforehand. The valence-band top is the perfect cell's highest level, moved by r²SCAN's step from its k-point to the true top. The gap of 4.74 eV is HSE06's by our DFT code on r²SCAN's structure, plus the 0.06 eV by which relaxing widened it at the cell's k-point. These values leave out spin–orbit coupling, which narrows the ground state's gap by 0.07 eV.", "With r²SCAN, VASP also relaxed the states that are stable or nearly so in a larger supercell, of 200 atoms whose images lie 14.8 Å apart, and corrected them likewise. That changed their energies by +0.08 eV at +1, 0.00 eV at 0 and −0.05 eV at −1. HSE06 wasn't run in that cell, and its energies at those charges are given the same changes.", "As the Fermi level rises through the gap, the defect's charge goes from +1 to −1. (+1/−1) lies 1.25 eV above the valence-band top and 3.49 eV below the conduction-band bottom. It takes more than one electron at once (negative U), and there the charge 0 lies 0.29 eV higher.", "Counting from the valence-band top, the study from r²SCAN's energies, in HSE06's gap of 4.68 eV on r²SCAN's structure, has (+1/−1) at 1.10 eV.", "At a charge of −1, it has 6 O at 1.98 to 2.01 Å, where W had 6 O at 1.92 Å. At a charge of +1, it has 6 O at 1.88 to 2.20 Å, where W had 6 O at 1.92 Å, and lies 0.3 Å off the site, and 2 O atoms have moved 0.7 to 0.8 Å off their sites, and two O have formed a bond of 1.48 Å.", "The defect's own relaxation in HSE06 gained 0.03 eV at +1, 0.04 eV at 0 and 0.00 eV at −1.", "The following capture's numbers are only for information, and aren't settled, since one of its two states isn't counted as stable. At a charge of 0 the defect can capture an electron from the conduction-band bottom, which frees 3.78 eV. The atoms then move, by 2.8 amu^½ Å in mass-weighted distance, and give 1.38 eV to phonons, so the emission peaks at 2.40 eV. Of that relaxation, 0.38 eV is the correction for the cell's size, mostly for the ions' polarisation beyond it. The motion and its forces are only those within the cell. By the forces that set off that motion, the phonons' mean energy is 53 meV, and so the Huang–Rhys factor is 26. That makes the band 0.64 eV wide at half its height in the cold, and 0.72 eV at 300 K. The two states' parabolas cross 1.0 eV up, which is the classical barrier to capture without light. Any error in HSE06's gap passes into these energies. This capture is at the level (0/−1), 0.96 eV above the valence-band top and 3.78 eV below the conduction-band bottom. That isn't among the levels above, since the state at a charge of 0 misses being stable by 0.29 eV where it comes nearest. In that state, with one unpaired electron and 88% of the atoms' spin on two O, it has 6 O at 1.91 to 2.14 Å, where W had 6 O at 1.92 Å.", "The remaining notes are on the crystal's structure and ground state.", "The crystal lies 8 meV per atom above another structure of this formula, one from the Materials Project in space group R-3."]}, "run_times": {"this_property": ["Our DFT code, r²SCAN single point (20 atoms, 36 k-points): 11 s on 4 vCPUs (Intel Xeon Platinum 8488C).", "Our DFT code, HSE06 single point with band energies (20 atoms, 24 k-points, bands at 6 k-points): 92 s on 16 vCPUs (Intel Xeon).", "Our DFT code, r²SCAN single point with band energies (20 atoms, 72 k-points, bands at 4 k-points): 17 s on 4 vCPUs (Intel Xeon).", "Our DFT code, r²SCAN DFPT Γ-point phonons, permittivity and Born charges with their ground state (20 atoms, 36 k-points, further k-points of its own for the field's response): 55 s on 16 vCPUs (AMD EPYC).", "pydefect, finite-size charge corrections, 22 runs: 2 to 3 s each on 4 vCPUs, summing to 49 s.", "Its runs, timed or not, include those on the perfect crystal, and the semilocal search for the defect's structures."]}}